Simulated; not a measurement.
{"formula": "TaNbNi", "space_group": "Fddd", "property": "Bader charges", "method": {"name": "r²SCAN, with Bader's analysis of the density", "program": "our DFT code", "known_error": "In our tests on over 100 crystals, our DFT code's and VASP's mean charges of an element differed by 0.01 e in the median, and by about 0.3 e at most, in perchlorates, where our DFT code's match a calculation with all the electrons."}, "notes": ["A Bader charge is not an oxidation state: in a salt it's usually smaller, and in an alloy it also counts how the atoms share the space.", "Our own script averages the atoms' charges, and gives any maximum of the density on a bond between two like atoms of a non-metal or metalloid to those atoms.", "Electrons between the atoms, as in an electride, count as an atom's unless the density has a maximum there.", "The values leave out spin–orbit coupling."], "structure": {"origin_choice": 2, "cell": {"a": 5.059, "b": 8.432, "c": 17.471}, "sites": [["Ta", "16f", 0.125, 0.2974, 0.125], ["Nb", "16g", 0.125, 0.125, 0.5463], ["Ni", "16g", 0.125, 0.125, 0.0014]], "relaxed_in": "r²SCAN", "starting_structure": "a calculated one from the Alexandria database"}, "values": {"mean_charges_e": {"Ta": 0.54, "Nb": 0.69, "Ni": -1.23}, "mean_basin_volumes_Å3": {"Ta": 16.7, "Nb": 15.6, "Ni": 14.3}}, "ground_state": {"method": "r²SCAN", "program": "our DFT code", "energy_above_hull_meV_per_atom": 18, "magnetic_order": "none"}, "notes_on_the_results": {"notes": ["The remaining notes are on the crystal's structure and ground state.", "Another structure of this formula, one from Alexandria in space group Fmmm, lies 18 meV per atom below the crystal."]}, "run_times": {"this_property": ["Our DFT code, r²SCAN single point with Bader charges (12 atoms, 448 k-points): 66 s on 4 vCPUs (Intel Xeon)."]}}